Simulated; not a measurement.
{"formula": "CuSeO3", "space_group": "C2/m", "property": "a calculation that gave no result", "of": {"calculation": "magnetocrystalline anisotropy", "settings": {"functional": "r2SCAN", "self-consistent": false}}, "method": {"name": "magnetocrystalline anisotropy, for the crystal as relaxed in r²SCAN+U+rVV10 (U = 3 eV on Cu)", "program": "dft"}, "notes": ["The remaining notes are on the crystal's structure and ground state.", "In our tests on ten oxides and oxychlorides of divalent Cu, the gap in r²SCAN with a U missed measured ones by 0.4 eV on average, and was from 1.0 too narrow to 0.4 too wide.", "r²SCAN+U+rVV10 can choose the wrong magnetic order, or give one to a crystal that really has none."], "structure": {"cell": {"a": 6.441, "b": 7.086, "c": 6.939, "beta": 119.48}, "sites": [["Cu", "4e", 0.25, 0.25, 0], ["Se", "4i", 0.1565, 0, 0.3455], ["O", "4i", 0.1386, 0, 0.8783], ["O", "8j", 0.259, 0.1925, 0.2748]], "relaxed_in": "r²SCAN+U+rVV10 (U = 3 eV on Cu)", "starting_structure": "a calculated one from the Alexandria database"}, "ground_state": {"method": "r²SCAN+U+rVV10", "program": "dft", "energy_above_hull_meV_per_atom": 27, "magnetic_order": "antiferromagnetic"}, "notes_on_the_results": {"notes": ["The anisotropy is not settled, since second variation couldn't be solved, and self-consistent runs alone aren't made for an order of so low a symmetry. The finest k-mesh has 72 points, with a smearing of 0.05 eV.", "The remaining notes are on the crystal's structure and ground state.", "The crystal lies 27 meV per atom above another structure of this formula, one from the Materials Project in space group Pbca."]}, "run_times": {"this_calculation": ["r²SCAN single point with force-theorem magnetic anisotropy, 2 runs (10 atoms, 72 k-points, spin-polarised): 21 s and 91 s (576-point k-mesh for the non-self-consistent bands) on 16 vCPUs (Intel Xeon).", "pymatgen, Ewald sums of magnetic dipoles: 1 s on 4 vCPUs (AMD EPYC).", "r²SCAN single point with force-theorem magnetic anisotropy, stopped by an error (10 atoms, 72 k-points, 1,944-point k-mesh for the non-self-consistent bands, spin-polarised): 2.8 min on 16 vCPUs (Intel Xeon).", "r²SCAN single point (10 atoms, 72 k-points, spin-polarised): 69 s on 4 vCPUs (Intel Xeon).", "Together these used 80 vCPU-minutes."]}}